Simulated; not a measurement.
{"formula": "CsBiSnTe3", "space_group": "P2_1/m", "property": "refractive index and optical absorption", "method": {"name": "r²SCAN with spin–orbit coupling, by independent particles, with the shift that would give HSE06's gap without the coupling, and without excitons, local fields or phonons", "program": "dft", "known_error": "In our tests it missed 15 measured gaps of compounds of Tl, Pb or Bi by 0.4 eV on average, mostly too low, and eight refractive indices were 4% too high."}, "notes": ["Each transition is smeared by 0.1 eV, which limits how well an onset is placed.", "The remaining notes are on the crystal's structure and ground state.", "The ground state's two gaps alone don't show whether spin–orbit coupling has inverted the bands.", "Without spin–orbit coupling, the gap in r²SCAN+rVV10 of a compound of Pb, Bi or Po can be far wider than the real one, as it is in PbTe and Bi₂Te₃.", "With spin–orbit coupling a gap in r²SCAN+rVV10 is usually too narrow, unless the bands are inverted, so it needn't be nearer the real one than the gap without."], "values": {"refractive_index_at_long_wavelengths": 3.61, "electronic_permittivity": 13.1, "refractive_index_at_589_nm": 3.75, "refractive_index_at_589_nm_by_polarisation": {"along b": 3.47, "at 19° from a": 3.76, "at 41° from c": 4.25}, "birefringence_at_long_wavelengths": 1.06, "birefringence_at_589_nm": 0.783, "abbe_number": null, "onset_of_direct_absorption_at_1_per_μm_eV": 0.84, "onset_above_band_gap_eV": 0.15, "onset_of_direct_absorption_at_10_per_μm_eV": 1.38, "direct_absorption_at_589_nm_per_μm": 28, "efficiency_of_an_ideal_solar_cell_0.5_μm_thick_by_direct_absorption_percent": 19.7}, "structure": {"cell": {"a": 9.727, "b": 4.436, "c": 12.238, "beta": 111.62}, "sites": [["Cs", "2e", 0.2281, 0.25, 0.2774], ["Bi", "2e", 0.6298, 0.25, 0.1548], ["Sn", "2e", 0.1256, 0.25, 0.5516], ["Te", "2e", 0.1218, 0.25, 0.7835], ["Te", "2e", 0.6116, 0.25, 0.9011], ["Te", "2e", 0.6588, 0.25, 0.4256]], "relaxed_in": "r²SCAN+rVV10", "starting_structure": "a calculated one from the Alexandria database"}, "ground_state": {"method": "r²SCAN+rVV10", "program": "dft", "energy_above_hull_meV_per_atom": 0, "magnetic_order": "none"}, "notes_on_the_results": {"notes": ["Every transition is moved up by 0.19 eV, which without the coupling would make the least direct gap 1.26 eV, as in HSE06. The coupling narrows r²SCAN's least direct gap by 0.42 eV, to 0.65 eV, which the shift makes 0.84 eV. It narrows r²SCAN's band gap by 0.51 eV, and the same change turns the 1.20 eV in HSE06 into 0.69 eV.", "Some polarisation reaches 1 per μm at 0.84 eV, and at 1.35 eV all of them do, a spread of 0.51 eV. The first polarisation lies along b and the last at 23° from c, 90° apart.", "Up to 8 eV, the mean ε₂, smoothed by 0.1 eV, has peaks of 4.5 at 1.0 eV and 14 at 2.6 eV.", "Light of 589 nm lies above the direct gap, so the index there is the real part of a complex one, which we haven't tested and which can change fast with the wavelength. The mean index doesn't rise from 656 nm to 486, where it is 3.76 and 3.73, so it has no Abbe number.", "Sunlight (AM1.5G) offers 60.9 mA/cm² above the band gap of 0.69 eV, of which a film 500 nm thick on a mirror, with no reflection at its front, absorbs 52.2 by direct transitions. With only the radiative loss of a perfect absorber with that gap, a film's efficiency would be 19.7%.", "Without the coupling, by the same functional and shift, absorption would reach 1 per μm at 1.31 eV, which is 0.11 eV above its band gap of 1.20 eV; the spread between polarisations would be 0.70 eV; at 589 nm the absorption would be 12 per μm and the index 3.77; a film's efficiency would be 30.0%."]}, "run_times": {"this_property": ["r²SCAN single point, 2 runs (12 atoms): 6 s (18 k-points) and 12 s (72 k-points) on 4 vCPUs (AMD EPYC).", "r²SCAN single point with band energies (12 atoms, 18 k-points, bands at 73 k-points): 17 s on 16 vCPUs (Intel Xeon).", "r²SCAN single point with band energies, 2 runs (12 atoms, 18 k-points): 13 s (bands at 32 k-points) and 21 s (bands at 30 k-points) on 4 vCPUs (AMD EPYC).", "HSE06 single point with band energies (12 atoms, 36 k-points, bands at 6 k-points): 21 s on 32 vCPUs (AMD EPYC).", "r²SCAN+SOC single point with band energies (12 atoms, 18 k-points, with a search for the band edges over many further k-points): 31 s on 16 vCPUs (Intel Xeon).", "r²SCAN+SOC ground state and band symmetries (12 atoms, 48 k-points): 3.3 min on 16 vCPUs (Intel Xeon).", "r²SCAN+SOC single point with independent-particle optics (12 atoms, 48 k-points, 384-point k-mesh for the optics, 336 bands): 11 min on 16 vCPUs (Intel Xeon).", "r²SCAN single point with independent-particle optics (12 atoms, 48 k-points, 384-point k-mesh for the optics, 168 bands): 75 s on 16 vCPUs (Intel Xeon).", "r²SCAN single point with independent-particle optics (12 atoms, 40 k-points, 20-point k-mesh for the optics, 168 bands, k·p interpolation between the k-points): 49 s on 4 vCPUs (AMD EPYC).", "Together these used 4.6 vCPU-hours."]}}